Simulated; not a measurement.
{"formula": "Ca3AlP3", "space_group": "Pnma", "property": "refractive index and optical absorption", "method": {"name": "r²SCAN by independent particles, moved to HSE06's gap, without excitons, local fields, phonons or spin–orbit coupling", "program": "dft", "known_error": "In our tests on 54 crystals with direct gaps over 1.2 eV, it missed the refractive index measured below the gap by 3% on average, while Abbe numbers were about a quarter too high, and absorption near the edge was often only half the measured."}, "notes": ["The onsets share the error of HSE06's gap. In our tests on 150 semiconductors to which it gave 1 to 4 eV, HSE06 missed the measured gap by 0.3 eV on average, and was up to about 1 eV too narrow in ionic ones.", "The remaining notes are on the crystal's structure and ground state.", "The gap in r²SCAN is typically 20 to 30% too narrow, by our tests."], "caution": "Some of these results are doubtful; see the notes after them.", "structure": {"cell": {"a": 11.985, "b": 4.072, "c": 13.081}, "sites": [["Ca", "4c", 0.0716, 0.25, 0.1043], ["Ca", "4c", 0.2732, 0.25, 0.2902], ["Ca", "4c", 0.3548, 0.25, 0.001], ["Al", "4c", 0.0568, 0.25, 0.7027], ["P", "4c", 0.0414, 0.25, 0.3506], ["P", "4c", 0.0976, 0.25, 0.8822], ["P", "4c", 0.24, 0.25, 0.6271]], "relaxed_in": "r²SCAN", "starting_structure": "a calculated one from the Alexandria database"}, "values": {"refractive_index_at_long_wavelengths": 2.77, "electronic_permittivity": 7.7, "refractive_index_at_589_nm": 3.15, "refractive_index_at_589_nm_by_polarisation": {"along a": 3.11, "along b": 3.17, "along c": 3.17}, "birefringence_at_long_wavelengths": 0.023, "birefringence_at_589_nm": 0.062, "abbe_number": null, "onset_of_direct_absorption_at_1_per_μm_eV": 2.15, "onset_above_band_gap_eV": 0.59, "onset_of_direct_absorption_at_10_per_μm_eV": 2.9, "direct_absorption_at_589_nm_per_μm": 0.82, "efficiency_of_an_ideal_solar_cell_0.5_μm_thick_by_direct_absorption_percent": 15.4}, "ground_state": {"method": "r²SCAN", "program": "dft", "energy_above_hull_meV_per_atom": 0, "magnetic_order": "none"}, "notes_on_the_results": {"notes": ["Every transition is moved up by 0.35 eV, which makes the least direct gap 1.56 eV, as in HSE06. That is also its band gap.", "The transition across r²SCAN's least direct gap, at Γ, is forbidden or nearly so: its Kane energy 2|p|²/m is under 0.01 eV. The first transition at that point whose mean Kane energy is 1 eV or more lies 0.98 eV higher.", "Direct absorption that is under 1 per μm, but can still matter in a thick piece, begins at the least direct gap of 1.56 eV.", "Some polarisation reaches 1 per μm at 2.08 eV, and at 2.36 eV all of them do, a spread of 0.28 eV. By axis, it is first reached at 2.36 eV along a, 2.08 eV along b and 2.14 eV along c.", "Up to 9 eV, the mean ε₂, smoothed, has a peak of 13 at 4.2 eV.", "Light of 589 nm lies above the direct gap, so the index there is the real part of a complex one, which we haven't tested and which can change fast with the wavelength. The mean index rises by 0.3326 from 656 to 486 nm, for an Abbe number of 6.5, which doesn't count, since the crystal absorbs at or near those wavelengths.", "Sunlight (AM1.5G) offers 27.0 mA/cm² above the band gap of 1.56 eV, of which a film 500 nm thick on a mirror, with no reflection at its front, absorbs 13.5. With only the radiative loss of a perfect absorber with that gap, a film's efficiency would be 15.4%.", "The remaining notes are on the crystal's structure and ground state.", "Learned potentials relaxed some other structures of this formula and put them higher, and DFT didn't calculate them, so one may still be lower."]}, "run_times": {"this_property": ["HSE06 single point with band energies (28 atoms, 24 k-points, bands at 2 k-points): 38 s on 32 vCPUs (AMD EPYC).", "r²SCAN single point with independent-particle optics, 2 runs (28 atoms, 32 k-points): 44 s (1 k-point for the optics, 101 empty bands) and 24 min (179 empty bands) on 4 vCPUs (AMD EPYC).", "Together these used 2.0 vCPU-hours."]}}